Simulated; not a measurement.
{"series": "A metal's adatom takes a ligand from the terrace and desorbs (the metal and its face: Ta on Ta(110); the element that it takes: F; the atoms of that element that it already has: 1; its other ligands, which are O atoms: 0)", "what_changes": "the atoms of that element on the cell's terrace", "about": "These values are gathered from the members' own records, and the series may have further members that aren't given here. A pair of members is compared in the methods that have both. The methods disagree on it if two put it in opposite orders, each by more than any stated margin, and it's otherwise too close to tell if one is within that margin. Signs are counted likewise. A percentage is null where the mean size is within the margin. Agreement between methods doesn't show that they're right.", "quantities": [{"quantity": "the barrier to the ligand's uptake, from the lowest earlier minimum, in eV", "methods_and_checks": ["Plane-wave PAW DFT on slabs in the DFT code, with no zero-point terms. A learned potential proposed the structures, r²SCAN+rVV10 converged them, and any other method is a single point on those. This sort of step hasn't been checked against measurements. In a related check of 14 measured bonds of H, O, Cl and I atoms to metals, r²SCAN+rVV10 overbound by a mean 12% (28% in the four with a halogen), where RPBE erred by 5%. RPBE has no dispersion term, so can put a state that dispersion binds, as it does a large adsorbed molecule, far too high. The methods' agreement is therefore also counted without it. Each member's path starts from just one arrangement. So a difference of several tenths of an eV, or as much as a barrier itself, may only reflect the side from which the ligand comes, or a missed path."], "members": [{"member": "1", "note": "Its own record lists a doubt. The barrier counts from before a move of 2.4 Å to the path's start, whose own saddle wasn't located. ", "r²SCAN+rVV10": 0.71, "rev-vdW-DF2": 0.56, "RPBE": 0.63}, {"member": "4", "note": "Its own record lists a doubt. It counts from a form of the surface 0.23 eV below the prepared one. The barrier counts from before a move of 3.3 Å to the path's start, whose own saddle wasn't located. Its path ends 0.67 eV above the lowest adsorbed product found. ", "r²SCAN+rVV10": 0.79, "rev-vdW-DF2": 0.69, "RPBE": 0.75}], "agreement": {"margin": 0.03, "all methods but RPBE": {"on_each_member's_sign": {"agree": 2, "disagree": 0}, "on_each_pair's_order": {"agree": 1, "disagree": 0}}, "all methods": {"on_each_member's_sign": {"agree": 2, "disagree": 0}, "on_each_pair's_order": {"agree": 1, "disagree": 0}}, "rev-vdW-DF2 against r²SCAN+rVV10": {"on_each_member's_sign": {"agree": 2, "disagree": 0}, "on_each_pair's_order": {"agree": 1, "disagree": 0}, "mean_difference": -0.125, "mean_absolute_difference_as_percent_of_the_mean_size": 16.7, "mean_absolute_difference_in_changes_between_members_as_percent_of_their_mean_size": 62.5}, "RPBE against r²SCAN+rVV10": {"on_each_member's_sign": {"agree": 2, "disagree": 0}, "on_each_pair's_order": {"agree": 1, "disagree": 0}, "mean_difference": -0.06, "mean_absolute_difference_as_percent_of_the_mean_size": 8.0, "mean_absolute_difference_in_changes_between_members_as_percent_of_their_mean_size": 50.0}}}, {"quantity": "the reaction energy of the ligand's uptake, to the lowest adsorbed product found, in eV", "methods_and_checks": ["Plane-wave PAW DFT on slabs in the DFT code, with no zero-point terms. A learned potential proposed the structures, r²SCAN+rVV10 converged them, and any other method is a single point on those. This sort of step hasn't been checked against measurements. In a related check of 14 measured bonds of H, O, Cl and I atoms to metals, r²SCAN+rVV10 overbound by a mean 12% (28% in the four with a halogen), where RPBE erred by 5%. RPBE has no dispersion term, so can put a state that dispersion binds, as it does a large adsorbed molecule, far too high. The methods' agreement is therefore also counted without it."], "members": [{"member": "1", "note": "Its own record lists a doubt.", "r²SCAN+rVV10": -0.34, "rev-vdW-DF2": -0.46, "RPBE": -0.36}, {"member": "4", "note": "Its own record lists a doubt. It counts from a form of the surface 0.23 eV below the prepared one.", "r²SCAN+rVV10": -0.26, "rev-vdW-DF2": -0.41, "RPBE": -0.29}], "agreement": {"margin": 0.03, "all methods but RPBE": {"on_each_member's_sign": {"agree": 2, "disagree": 0}, "on_each_pair's_order": {"agree": 1, "disagree": 0}}, "all methods": {"on_each_member's_sign": {"agree": 2, "disagree": 0}, "on_each_pair's_order": {"agree": 1, "disagree": 0}}, "rev-vdW-DF2 against r²SCAN+rVV10": {"on_each_member's_sign": {"agree": 2, "disagree": 0}, "on_each_pair's_order": {"agree": 1, "disagree": 0}, "mean_difference": -0.135, "mean_absolute_difference_as_percent_of_the_mean_size": 45.0, "mean_absolute_difference_in_changes_between_members_as_percent_of_their_mean_size": 37.5}, "RPBE against r²SCAN+rVV10": {"on_each_member's_sign": {"agree": 2, "disagree": 0}, "on_each_pair's_order": {"agree": 1, "disagree": 0}, "mean_difference": -0.025, "mean_absolute_difference_as_percent_of_the_mean_size": 8.3, "mean_absolute_difference_in_changes_between_members_as_percent_of_their_mean_size": 12.5}}}, {"quantity": "the desorption energy of the lowest adsorbed product found, in eV", "methods_and_checks": ["Plane-wave PAW DFT on slabs in the DFT code, with no zero-point terms. A learned potential proposed the structures, r²SCAN+rVV10 converged them, and any other method is a single point on those. This sort of step hasn't been checked against measurements. In a related check of 14 measured bonds of H, O, Cl and I atoms to metals, r²SCAN+rVV10 overbound by a mean 12% (28% in the four with a halogen), where RPBE erred by 5%. RPBE has no dispersion term, so can put a state that dispersion binds, as it does a large adsorbed molecule, far too high. The methods' agreement is therefore also counted without it."], "members": [{"member": "1", "note": "Its own record lists a doubt.", "r²SCAN+rVV10": 5.32, "rev-vdW-DF2": 5.16, "RPBE": 4.14}, {"member": "4", "note": "Its own record lists a doubt.", "r²SCAN+rVV10": 5.26, "rev-vdW-DF2": 5.11, "RPBE": 4.08}], "agreement": {"margin": 0.03, "all methods but RPBE": {"on_each_member's_sign": {"agree": 2, "disagree": 0}, "on_each_pair's_order": {"agree": 1, "disagree": 0}}, "all methods": {"on_each_member's_sign": {"agree": 2, "disagree": 0}, "on_each_pair's_order": {"agree": 1, "disagree": 0}}, "rev-vdW-DF2 against r²SCAN+rVV10": {"on_each_member's_sign": {"agree": 2, "disagree": 0}, "on_each_pair's_order": {"agree": 1, "disagree": 0}, "mean_difference": -0.155, "mean_absolute_difference_as_percent_of_the_mean_size": 2.9, "mean_absolute_difference_in_changes_between_members_as_percent_of_their_mean_size": 16.7}, "RPBE against r²SCAN+rVV10": {"on_each_member's_sign": {"agree": 2, "disagree": 0}, "on_each_pair's_order": {"agree": 1, "disagree": 0}, "mean_difference": -1.18, "mean_absolute_difference_as_percent_of_the_mean_size": 22.3, "mean_absolute_difference_in_changes_between_members_as_percent_of_their_mean_size": 0.0}}}, {"quantity": "the reaction energy, to the product in the gas, in eV", "methods_and_checks": ["Plane-wave PAW DFT on slabs in the DFT code, with no zero-point terms. A learned potential proposed the structures, r²SCAN+rVV10 converged them, and any other method is a single point on those. This sort of step hasn't been checked against measurements. In a related check of 14 measured bonds of H, O, Cl and I atoms to metals, r²SCAN+rVV10 overbound by a mean 12% (28% in the four with a halogen), where RPBE erred by 5%. RPBE has no dispersion term, so can put a state that dispersion binds, as it does a large adsorbed molecule, far too high. The methods' agreement is therefore also counted without it."], "members": [{"member": "1", "note": "Its own record lists a doubt.", "r²SCAN+rVV10": 4.98, "rev-vdW-DF2": 4.7, "RPBE": 3.79}, {"member": "4", "note": "Its own record lists a doubt. It counts from a form of the surface 0.23 eV below the prepared one.", "r²SCAN+rVV10": 4.99, "rev-vdW-DF2": 4.7, "RPBE": 3.8}], "agreement": {"margin": 0.03, "all methods but RPBE": {"on_each_member's_sign": {"agree": 2, "disagree": 0}, "on_each_pair's_order": {"agree": 0, "disagree": 0, "too_close_to_tell": 1}}, "all methods": {"on_each_member's_sign": {"agree": 2, "disagree": 0}, "on_each_pair's_order": {"agree": 0, "disagree": 0, "too_close_to_tell": 1}}, "rev-vdW-DF2 against r²SCAN+rVV10": {"on_each_member's_sign": {"agree": 2, "disagree": 0}, "on_each_pair's_order": {"agree": 0, "disagree": 0, "too_close_to_tell": 1}, "mean_difference": -0.285, "mean_absolute_difference_as_percent_of_the_mean_size": 5.7, "mean_absolute_difference_in_changes_between_members_as_percent_of_their_mean_size": null}, "RPBE against r²SCAN+rVV10": {"on_each_member's_sign": {"agree": 2, "disagree": 0}, "on_each_pair's_order": {"agree": 0, "disagree": 0, "too_close_to_tell": 1}, "mean_difference": -1.19, "mean_absolute_difference_as_percent_of_the_mean_size": 23.9, "mean_absolute_difference_in_changes_between_members_as_percent_of_their_mean_size": null}}}]}